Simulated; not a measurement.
{"formula": "Fr2MnF4", "space_group": "I4/mmm", "property": "effective masses", "method": {"name": "r²SCAN+U without spin–orbit coupling or phonons, as the bare bands' conductivity masses, averaged over each edge's carriers at 300 K", "program": "The DFT code and BoltzTraP2 26.3.1"}, "notes": ["A carrier's mass is the harmonic mean over directions.", "The distance to the next band is the least at one k-point, among the states within 0.1 eV of the edge.", "The moments are held in their order, which a real crystal may have lost at 300 K. Another order, even of nearly the same energy, can halve or double a heavy mass.", "These masses can depend strongly on the U, and with the same U two codes differed by a quarter in one of our tests. Real carriers in such a crystal may hop as small polarons, which are left out.", "The remaining notes are on the crystal's structure and ground state.", "Nearly all the compounds of Fr from which the hull is built are copies of like elements' compounds, so a missing competing phase is likelier than usual.", "In our tests on five chlorides and bromides, the gap in r²SCAN with a U was up to 1.5 eV too narrow. We have tested no fluoride, whose gap may be several eV too narrow.", "r²SCAN+U can choose the wrong magnetic order, or give one to a crystal that really has none."], "caution": "Some of these results are doubtful; see the notes after them.", "values": {"electron_mass_mₑ": 0.38, "electron_masses_by_direction_mₑ": {"in the ab plane": 0.38, "along c": 0.37}, "electron_density_of_states_mass_mₑ": 0.37, "effective_density_of_conduction_states_at_300_K_per_cm3": 5.7e+18, "distance_to_the_next_conduction_band_of_its_spin_eV": 1.4, "hole_mass_mₑ": 28, "hole_masses_by_direction_mₑ": {"in the ab plane": 26, "along c": 35}, "hole_density_of_states_mass_mₑ": 16, "effective_density_of_valence_states_at_300_K_per_cm3": 1.5e+21, "distance_to_the_next_valence_band_of_its_spin_eV": 0.47}, "structure": {"cell": {"a": 4.388, "c": 15.113}, "sites": [["Fr", "4e", 0, 0, 0.3513], ["Mn", "2a", 0, 0, 0], ["F", "4c", 0, 0.5, 0], ["F", "4e", 0, 0, 0.1379]], "relaxed_in": "r²SCAN+U (U = 1.7 eV on Mn)", "starting_structure": "a guess, made by putting other elements into another crystal's structure, with its cell estimated from like compounds, by learned potentials and a fit to DFT's volumes"}, "ground_state": {"method": "r²SCAN+U", "program": "dft", "energy_above_hull_meV_per_atom": 0, "magnetic_order": "antiferromagnetic"}, "notes_on_the_results": {"notes": ["The magnetic cell is twice as large as the crystal's primitive cell. That folds the bands, so the next band can be the same one, brought from another wavevector.", "The remaining notes are on the crystal's structure and ground state.", "Rough estimates put some other structures of this formula higher. They rest partly on a stored DFT result in the DFT code's r²SCAN+U+rVV10, shifted by a fit to the scale of the DFT code's r²SCAN+U, and partly on a structure that a learned potential relaxed, and DFT didn't."], "on_the_method": {"known_error": "We have no test on magnets or on bands as narrow as its holes', whose masses depend strongly on the functional and the U, and whose real carriers often hop as small polarons."}}, "run_times": {"this_property": ["r²SCAN+U single point with band energies, 6 runs (14 atoms, 144 k-points, spin-polarised): from 21 s (bands at 29 k-points) to 1.9 min (bands at 320 k-points) on 16 vCPUs, summing to 5.3 min.", "BoltzTraP2, band interpolation and Boltzmann transport (14 atoms, 4 bands, 228 irreducible k-points): 7 s on 4 vCPUs (Intel Xeon).", "Together these used 86 vCPU-minutes."]}}